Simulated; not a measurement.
{"formula": "Rb2Pt3S4", "space_group": "Fmmm", "property": "point defect", "of": {"defect": "Cr on Pt's site", "site": ["Pt", "8e", 0.25, 0.25, 0]}, "method": {"name": "HSE06 supercell at one k-point, with the atoms held where r²SCAN+rVV10 left them after a search in PBEsol, and corrected for its size", "program": "VASP 6.6.1, with our DFT code for the band gap and the permittivities, and pydefect 0.10.1 for the correction", "known_error": "Twelve levels of V to Ni in five semiconductors, none an oxide or halide, lay 0.2 eV too near the valence band on average and up to 0.75."}, "notes": ["Charges from +4 to 0 were calculated, in a supercell of 54 atoms whose images lie 10.9 Å apart. There, at one mean-value k-point, away from Γ, VASP relaxed 23 defect structures with PBEsol, and then, with r²SCAN+rVV10, the best at each charge that the defect held. A relaxation stops, often at its first step in the second functional, once it is predicted to gain under 4 meV more in the first or 8 meV in the second, and that gain is counted. One that runs out of steps may have up to 50 meV left. The size correction (after Kumagai and Oba) uses a static permittivity of 6.9 to 10.1 by axis. Of two sites it is on the one that is lowest at a charge of +4, by 0.07 eV in PBEsol. Its other charges were started only there, and on another site its levels may differ.", "Only the nearest neighbours are listed, so longer bonds may be left out.", "The remaining notes are on the crystal's structure and ground state.", "The gap in r²SCAN+rVV10 is typically 20 to 30% too narrow, by our tests."], "caution": "Some of these results are doubtful; see the notes after them.", "structure": {"cell": {"a": 6.344, "b": 10.894, "c": 12.715}, "sites": [["Rb", "8i", 0, 0, 0.3479], ["Pt", "4a", 0, 0, 0], ["Pt", "8e", 0.25, 0.25, 0], ["S", "16m", 0, 0.1671, 0.1172]], "relaxed_in": "r²SCAN+rVV10", "starting_structure": "a measured one from the Crystallography Open Database"}, "values": {"host_band_gap_eV": 2.37, "stable_charges": [1, 0], "further_charges_may_be_stable": true, "transition_levels": [{"charges": "+1/0", "above_valence_band_eV": 0.11, "below_conduction_band_eV": 2.26}]}, "ground_state": {"method": "r²SCAN+rVV10", "program": "our DFT code", "energy_above_hull_meV_per_atom": 16, "magnetic_order": "none"}, "notes_on_the_results": {"notes": ["VASP then ran HSE06 on two of the defect's structures and on the perfect cell, with the atoms held. Those are the states that were stable in r²SCAN or might become so, with any other spin that lay lowest in PBEsol but that neither of the two could hold, and the hybrid hasn't tested any other charge. The valence-band top is the perfect cell's highest level, moved by r²SCAN's step from its k-point to the true top, and the gap of 2.4 eV is HSE06's by our DFT code. These values leave out spin–orbit coupling, which narrows the ground state's gap by 0.02 eV.", "As the Fermi level rises through the gap, the defect's charge goes from +1 to 0. (+1/0) lies 0.11 eV above the valence-band top and 2.26 eV below the conduction-band bottom. No negative state was found to be stable in the gap.", "Counting from the valence-band top, the study from r²SCAN+rVV10's energies, in the same gap, has (+1/0) at 0.46 eV.", "At a charge of +1, with three unpaired electrons and 89% of the atoms' spin on one Cr, it has 4 S at 2.37 Å and 2 Pt at 2.85 Å, where Pt had 4 S at 2.36 Å. At a charge of 0, with four unpaired electrons and 93% of the atoms' spin on one Cr, it has 4 S at 2.40 Å, where Pt had 4 S at 2.36 Å.", "Where Cr has a partly filled d or f shell, its levels are less sure, since its structures and spins come from semilocal functionals, and a hybrid too can misplace such a shell. No run was made at a negative charge, since the search stops where PBEsol shows no level of the defect's own for more electrons, so such a state isn't ruled out.", "The level (+1/0) lies so near the valence-band top that the charge +1 may not be stable.", "Another form of this crystal is 1 meV per atom lower, so this one may be unstable to a distortion that this supercell can't hold."]}, "run_times": {"this_property": ["Our DFT code, r²SCAN single point, 2 runs (9 atoms): 6 s (45 k-points) and 10 s (180 k-points) on 4 vCPUs (AMD EPYC).", "Our DFT code, r²SCAN single point with band energies, 3 runs (9 atoms, 45 k-points): from 6 s (bands at 15 k-points) to 13 s (bands at 60 k-points) on 4 vCPUs (AMD EPYC), summing to 27 s.", "Our DFT code, HSE06 single point with band energies (9 atoms, 45 k-points, bands at 6 k-points): 73 s on 16 vCPUs (Intel Xeon).", "Our DFT code, r²SCAN single point with band energies (9 atoms, 5×5×5 k-mesh, bands at 4 k-points): 12 s on 4 vCPUs (Intel Xeon).", "Our DFT code, r²SCAN DFPT Γ-point phonons, permittivity and Born charges with their ground state (9 atoms, 105 k-points, further k-points of its own for the field's response): 27 s on 16 vCPUs (AMD EPYC).", "pydefect, finite-size charge corrections, 22 runs: 2 to 3 s each on 4 vCPUs (AMD EPYC), summing to 59 s.", "Its runs, timed or not, include those on the perfect crystal, and the semilocal search for the defect's structures."]}}